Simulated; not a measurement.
{"formula": "Sr3Zn3In", "space_group": "Cmcm", "property": "electric field gradients and quadrupole couplings", "method": {"name": "r²SCAN", "program": "dft", "known_error": "In our tests on 74 crystals, 83 quadrupole couplings of various elements lay typically 10% from the measured ones, and within 25% four times in five, though small ones can be far off."}, "notes": ["Spin–orbit coupling is left out, which can move the gradients at and beside In. In our tests it moved some heavy elements' by next to nothing, and Bi's in Bi₂Se₃ by over half."], "caution": "Some of these results are doubtful; see the notes after them.", "values": {"sites": null}, "structure": {"cell": {"a": 4.679, "b": 11.509, "c": 14.815}, "sites": [["Sr", "4c", 0, 0.0101, 0.25], ["Sr", "8f", 0, 0.2813, 0.6033], ["Zn", "4c", 0, 0.3142, 0.25], ["Zn", "8f", 0, 0.431, 0.0958], ["In", "4a", 0, 0, 0]], "relaxed_in": "r²SCAN", "starting_structure": "a calculated one from the Alexandria database"}, "ground_state": {"method": "r²SCAN", "program": "dft", "energy_above_hull_meV_per_atom": 16, "magnetic_order": "none"}, "notes_on_the_results": {"notes": ["The gradients are for atoms at rest. Vzz is the tensor's principal value of largest size, in 10²¹ V/m², and η its asymmetry. C_Q is the size of eQVzz/h, for ¹¹⁵In, which has spin 9/2 and Q = +772 mb (Stone, IAEA, INDC(NDS)-0833, 2021). A site's number counts its element's sites in the structure's order. None is given as a value, since a gradient at In didn't settle.", "The gradient at In didn't settle, since its Vzz of about −0.66 changes by 0.17 on a coarser mesh of k-points.", "Vzz at other sites: Sr1 +3.62, Sr2 +2.73, Zn1 +2.84, Zn2 +5.07.", "At another element's site that isn't called unsure, a coarser mesh of k-points may change the gradient by up to a quarter, or by 0.04 × 10²¹ V/m² where it is small."]}, "run_times": {"this_property": ["r²SCAN single point with electric field gradients, 2 runs (14 atoms): 18 s (288 k-points) and 26 s (480 k-points) on 16 vCPUs (AMD EPYC)."]}}